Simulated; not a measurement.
{"formula": "IrP3O9", "space_group": "P-1", "property": "quasiparticle band gap", "method": {"name": "G₀W₀ from r²SCAN, without phonons or spin–orbit coupling, but for the values that name the coupling", "program": "dft", "known_error": "In our tests on nine compounds of Fe, Co, Ni, Ru or Pt without moments, whose gaps are under 3 eV, G₀W₀ from r²SCAN missed the measured gap by 0.25 eV on average, and was usually too wide."}, "notes": ["For the gap with spin–orbit coupling, each band edge is moved as the coupling moves it in r²SCAN.", "Excitons absorb light below this gap: by some tens of meV in a covalent semiconductor, by up to several tenths of an eV in an oxide, and by 1 to 4 eV where molecular ions or separate groups, such as NO₂⁻ or VO₄³⁻, hold them.", "The DFT code gives the quasiparticle levels, and our own scripts extrapolate them in plane waves and k-points and interpolate them onto a denser mesh of k-points.", "Coordinates of k are in the reciprocal axes of the conventional cell."], "caution": "Some of these results are doubtful; see the notes after them.", "structure": {"cell": {"a": 5.012, "b": 7.053, "c": 10.382, "alpha": 98.48, "beta": 92.13, "gamma": 92.15}, "sites": [["Ir", "1a", 0, 0, 0], ["Ir", "1g", 0, 0.5, 0.5], ["P", "2i", 0.2363, 0.3076, 0.2303], ["P", "2i", 0.4767, 0.0478, 0.8202], ["P", "2i", 0.4997, 0.3349, 0.6411], ["O", "2i", 0.0858, 0.2925, 0.3505], ["O", "2i", 0.0904, 0.2688, 0.1003], ["O", "2i", 0.1873, 0.0789, 0.8429], ["O", "2i", 0.2042, 0.3538, 0.6254], ["O", "2i", 0.3297, 0.8779, 0.0689], ["O", "2i", 0.3385, 0.6613, 0.4769], ["O", "2i", 0.3807, 0.5133, 0.2387], ["O", "2i", 0.452, 0.8608, 0.3062], ["O", "2i", 0.485, 0.1721, 0.2305]], "relaxed_in": "r²SCAN", "starting_structure": "a calculated one from the Materials Project"}, "values": {"band_gap_eV": 5.4, "gap_type": "indirect, but nearly direct", "valence_top_at": "zone-boundary point k = (0.5, −0.5, 0.5)", "conduction_bottom_at": "zone-boundary point k = (0, 0.5, −0.5)", "least_direct_gap_eV": 5.44, "least_direct_gap_at": "zone-boundary point k = (0, 0.5, −0.5)", "numerical_error_eV": 0.06, "quasiparticle_weight_at_valence_top": 0.79, "quasiparticle_weight_at_conduction_bottom": 0.81, "gap_between_the_same_states_in_r²SCAN_eV": 2.77, "gap_between_the_same_states_with_bare_exchange_eV": 13.6, "band_gap_with_spin_orbit_eV": 5.25, "least_direct_gap_with_spin_orbit_eV": 5.31}, "ground_state": {"method": "r²SCAN", "program": "dft", "energy_above_hull_meV_per_atom": 0, "band_gap_eV": 2.77, "band_gap_with_spin_orbit_eV": 2.62, "magnetic_order": "none"}, "notes_on_the_results": {"notes": ["Other k-points, in another valley or along a flat band, lie so near an edge in energy that whether the gap is direct is too close to tell. Taken at face value, the valence band is about as high at a point near k = (0.29, 0.45, −0.5) as at the zone-boundary point k = (0.5, −0.5, 0.5).", "On 18 k-points, with the screening and the empty bands cut off at 100 eV, G₀W₀'s gap is an unconverged 5.31 eV. Extrapolating the mesh, from 8 and 18 points, changes that by −0.03 eV. Extrapolating the basis, by runs with harder PAW files and cutoffs of up to 260 eV on a coarser mesh, and by a remainder that is fitted to higher cutoffs in small cells, changes it by +0.12 eV. An edge lies between the mesh's points, where the correction is interpolated. The numerical error is about ±0.06 eV, mostly from the basis."]}, "run_times": {"this_property": ["G₀W₀@r²SCAN quasiparticle energies with their ground state, 3 runs (26 atoms): from 20 s (8 k-points, 909 bands, 100 eV screening cutoff) to 78 s (2 k-points, 3,549 bands, 260 eV screening cutoff) on 16 vCPUs (AMD EPYC), summing to 2.2 min.", "G₀W₀@r²SCAN quasiparticle energies with their ground state, 3 runs (26 atoms, 2 k-points): from 18 s (909 bands, 100 eV screening cutoff) to 85 s (1,844 bands, 165 eV screening cutoff) on 4 vCPUs (AMD EPYC), summing to 2.5 min.", "r²SCAN single point with band energies (26 atoms, 30 k-points, bands at 10 k-points): 8 s on 16 vCPUs (AMD EPYC).", "r²SCAN+SOC single point with band energies (26 atoms, 30 k-points, with a search for the band edges over many further k-points): 28 s on 16 vCPUs (AMD EPYC).", "Together these used 56 vCPU-minutes."]}}